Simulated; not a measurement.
{"title": "Ge dissolved in Ni₂Al₃", "series": ["Ge in intermetallic compounds, on a host atom's site", "Guests in Ni₂Al₃, on the Al site", "Guests in Ni₂Al₃, on the Ni site"], "method": "Plane-wave PAW DFT in our DFT code, in a neutral periodic cell of the ideal crystal, of fixed size, at 0 K, with no zero-point energy or spin–orbit coupling. The learned potential PET-MAD-S 1.6 proposed starting structures, and gives none of the values. r²SCAN relaxed them with quicker settings: a 2×2×2 k-mesh, a smearing of 0.2 eV, coarser grids, larger cores for a host's late metals, and plane waves that fade out around 390 eV. r²SCAN's energies are single points at those structures, on a 6×6×6 mesh (interpolated from a coarser one) with that cutoff at 510 eV and a search for lower electronic and magnetic states, and are extrapolated from a smearing of 0.1 eV to none. PBEsol, RPBE and optB86b-vdW gave single points on the coarse mesh, with spin only where r²SCAN has moments and with those structures stretched to each one's own lattice, and take r²SCAN's correction for the mesh.", "definitions": "A solution energy is that of putting one guest atom in the crystal, and is positive where that costs energy. The guest comes from diamond-cubic Ge. A removed host atom goes to a reservoir at either of two limits. Each is where the host meets that pure element (face-centred cubic Ni; face-centred cubic Al) or, if that comes first, where the other element's vacancies cost nothing. Each method has its own limits, which are named as in r²SCAN. These are outer bounds, which ignore antisites, the host's other compounds and any that the guest would form. A relaxation volume is by how much the defect would swell the crystal at a fixed shape (which the bulk modulus also assumes), from the cell's pressure. The strain energy is roughly what that swelling would take off the solution energy, and hasn't been taken off. A route's highest saddle includes the making of any vacancy, and so is its activation energy in equilibrium, along its easiest direction. Routes and sites that aren't listed aren't compared, and may be lower.", "known_errors": "These solution energies haven't been checked against measurements. In compounds, activation energies were on average 51% off the measured ones, and 9 of 10 were too high. That misses our mark for the values. In tests, a final mesh 1.6 times as dense moved 9 solution energies by 0.03 eV on average (0.9% of their size, and 0.06 eV at most). Cells of twice the size moved 15 solution energies by 0.05 eV on average (1.4% of their size, and 0.19 eV at most). VASP in our DFT code's place moved 9 solution energies by 0.01 eV on average (0.3% of their size, and 0.03 eV at most).", "doubts": ["Some of these results are doubtful; see the notes after them."], "host": {"name": "Ni₂Al₃", "structure": "Ni₂Al₃ type", "space_group": "P-3m1 (164)", "r²SCAN lattice constants, Å": [4.005, 4.005, 4.869], "r²SCAN bulk modulus, GPa": 145, "supercell": "90 sites, at least 11.96 Å from their images", "formation energy, eV per atom": {"r²SCAN": -0.64, "PBEsol": -0.62, "RPBE": -0.6, "optB86b-vdW": -0.62}, "r²SCAN mean Bader charges, e": {"Ni": -2.75, "Al": 1.83}, "r²SCAN chemical potentials, in eV from the pure elements'": {"Ni-rich": {"Ni": 0.0, "Al": -1.06}, "Al-rich": {"Ni": -1.6, "Al": 0.0}}}, "sites": {"on the Ni site": {"solution energy, eV": {"against pure Ni": {"r²SCAN": 2.05, "PBEsol": 1.94, "RPBE": 2.0, "optB86b-vdW": 2.04}, "Ni-rich": {"r²SCAN": 2.05, "PBEsol": 1.94, "RPBE": 2.0, "optB86b-vdW": 2.04}, "Al-rich": {"r²SCAN": 0.45, "PBEsol": 0.38, "RPBE": 0.52, "optB86b-vdW": 0.5}}, "agreement": "r²SCAN, PBEsol, RPBE and optB86b-vdW put its value against pure Ni from 1.94 to 2.05 eV, a spread of 5% of r²SCAN's value.", "in r²SCAN": {"guest's nearest atoms' distances, Å": {"Al": [2.54, 2.56, 2.59, 2.59, 2.59, 2.72, 2.72, 2.72], "Ni": [2.63, 2.63, 2.63]}, "guest's Bader charge, e": -1.82, "guest's Bader volume, Å³": 24.1, "guest's moment, μB": 0.0, "relaxation volume, Å³": 8.4, "those distances in the perfect crystal, Å": {"Al": [2.42, 2.42, 2.42, 2.42, 2.44, 2.52, 2.52, 2.52], "Ni": [2.72, 2.72, 2.72]}, "guest's distance from the site, Å": 0.01, "largest move of a host atom, Å": 0.2, "strain energy of the fixed cell, eV": 0.03, "atoms around the guest (x y z from it, Å)": "Al 0.00 0.00 2.54; Al 0.00 0.00 -2.56; Al 2.11 1.22 -0.85; Al 0.00 -2.44 -0.85; Al -2.11 1.22 -0.85; Ni 1.94 -1.12 -1.38; Ni -1.94 -1.12 -1.38; Ni 0.00 2.24 -1.38; Al 0.00 2.51 1.05; Al 2.17 -1.25 1.05; Al -2.17 -1.25 1.05"}}, "on the Al site": {"solution energy, eV": {"against pure Al": {"r²SCAN": 0.48, "PBEsol": 0.28, "RPBE": 0.47, "optB86b-vdW": 0.43}, "Ni-rich": {"r²SCAN": -0.59, "PBEsol": -0.75, "RPBE": -0.53, "optB86b-vdW": -0.6}, "Al-rich": {"r²SCAN": 0.48, "PBEsol": 0.28, "RPBE": 0.47, "optB86b-vdW": 0.43}}, "agreement": "r²SCAN, PBEsol, RPBE and optB86b-vdW put its value against pure Al from 0.28 to 0.48 eV, a spread of 42% of r²SCAN's value.", "in r²SCAN": {"guest's nearest atoms' distances, Å": {"Ni": [2.4, 2.42, 2.5, 2.5, 2.5], "Al": [2.74, 2.74, 2.74, 2.92, 2.92, 2.92]}, "guest's Bader charge, e": -0.38, "guest's Bader volume, Å³": 18.4, "guest's moment, μB": 0.0, "relaxation volume, Å³": -0.7, "those distances in the perfect crystal, Å": {"Ni": [2.42, 2.44, 2.52, 2.52, 2.52], "Al": [2.73, 2.73, 2.73, 2.88, 2.88, 2.88]}, "guest's distance from the site, Å": 0.02, "largest move of a host atom, Å": 0.04, "strain energy of the fixed cell, eV": 0.0, "atoms around the guest (x y z from it, Å)": "Ni 0.00 0.00 2.40; Ni 0.00 0.00 -2.42; Ni -1.98 1.14 -1.01; Ni 1.98 1.14 -1.01; Ni 0.00 -2.29 -1.01; Al -2.02 1.17 1.42; Al 2.02 1.17 1.42; Al 0.00 -2.34 1.42; Al 0.00 2.33 -1.76; Al -2.02 -1.17 -1.76; Al 2.02 -1.17 -1.76", "each Wyckoff site's energy over the lowest, with the quicker settings, eV": [["1a", 0.17], ["2d", 0.0]]}}}, "compared": {"Ni-rich": {"lowest of these sites": {"r²SCAN": "Al site", "PBEsol": "Al site", "RPBE": "Al site", "optB86b-vdW": "Al site"}, "each route's highest saddle over the guest on its lowest site, eV": {"by Ni vacancies": {"r²SCAN": 7.43, "PBEsol": 7.27, "RPBE": 6.75, "optB86b-vdW": 7.01}, "by Al vacancies": {"r²SCAN": 2.85, "PBEsol": 2.64, "RPBE": 2.4, "optB86b-vdW": 2.46}}, "lowest of these routes": {"r²SCAN": "by Al vacancies", "PBEsol": "by Al vacancies", "RPBE": "by Al vacancies", "optB86b-vdW": "by Al vacancies"}}, "Al-rich": {"lowest of these sites": {"r²SCAN": "Ni site", "PBEsol": "Al site", "RPBE": "Al site", "optB86b-vdW": "Al site"}, "each route's highest saddle over the guest on its lowest site, eV": {"by Ni vacancies": {"r²SCAN": 3.2, "PBEsol": 3.13, "RPBE": 2.78, "optB86b-vdW": 2.89}, "by Al vacancies": {"r²SCAN": 3.94, "PBEsol": 3.67, "RPBE": 3.39, "optB86b-vdW": 3.49}}, "lowest of these routes": {"r²SCAN": "by Ni vacancies", "PBEsol": "by Ni vacancies", "RPBE": "by Ni vacancies", "optB86b-vdW": "by Ni vacancies"}}}, "notes_on_the_results": {"doubts": ["The route by Ni vacancies has doubts, which its own record lists.", "The route by Al vacancies has doubts, which its own record lists."]}, "run_times": ["r²SCAN relaxation of the perfect supercell, in our DFT code (90 atoms): 26 s on 16 vCPUs (AMD EPYC).", "r²SCAN single points at the full cutoff, on the fine mesh with a search for lower electronic states, and on the coarse mesh, in our DFT code, 3 runs (90 atoms): 25 s each on one H100.", "single points in PBEsol, RPBE, optB86b-vdW, in our DFT code, 3 runs (90 atoms): 9 to 10 s each on one H100.", "relaxations of a reference crystal or molecule in each functional, in our DFT code, 8 runs (1 to 8 atoms): 6 to 34 s each on 8 vCPUs (AMD EPYC, Intel Xeon).", "a search for single sites' forms with the learned potential PET-MAD-S 1.6, which only proposes structures, 2 runs (90 atoms): 84 to 105 s each on 4 vCPUs (AMD EPYC).", "r²SCAN relaxations of one site, in our DFT code, 2 runs (90 atoms): 25 to 75 s each on 8 vCPUs (AMD EPYC 9755, Intel Xeon 6975P-C)."]}